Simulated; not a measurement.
{"formula": "Sr12MgAg5", "space_group": "Immm", "property": "Bader charges", "method": {"name": "r²SCAN, with Bader's analysis of the density", "program": "our DFT code", "known_error": "In our tests on over 100 crystals, our DFT code's and VASP's mean charges of an element differed by 0.01 e in the median, and by about 0.3 e at most, in perchlorates, where our DFT code's match a calculation with all the electrons."}, "notes": ["Sites are numbered by element in the order of the structure's list, and are given only where an element's atoms differ by 0.05 e or more.", "A Bader charge is not an oxidation state: in a salt it's usually smaller, and in an alloy it also counts how the atoms share the space.", "Our own script averages the atoms' charges, and gives any maximum of the density on a bond between two like atoms of a non-metal or metalloid to those atoms.", "Electrons between the atoms, as in an electride, count as an atom's unless the density has a maximum there.", "The remaining notes are on the crystal's structure and ground state.", "r²SCAN can give a metal moments that are too large, or that the real one lacks, and can choose the wrong order."], "values": {"mean_charges_e": {"Sr": 0.92, "Mg": -2.29, "Ag": -1.76}, "charges_of_unlike_sites_e": {"Sr1": 0.65, "Sr2": 1.03, "Sr3": 1.09, "Ag1": -1.94, "Ag2": -1.69, "Ag3": -1.73}, "mean_basin_volumes_Å3": {"Sr": 32.0, "Mg": 77.6, "Ag": 49.4}}, "structure": {"cell": {"a": 10.722, "b": 11.084, "c": 11.928}, "sites": [["Sr", "8l", 0, 0.1903, 0.2715], ["Sr", "8m", 0.3049, 0, 0.1719], ["Sr", "8n", 0.2146, 0.3192, 0], ["Mg", "2a", 0, 0, 0], ["Ag", "2c", 0.5, 0.5, 0], ["Ag", "4h", 0, 0.3608, 0.5], ["Ag", "4j", 0.5, 0, 0.3804]], "relaxed_in": "r²SCAN", "starting_structure": "a calculated one from the Alexandria database"}, "ground_state": {"method": "r²SCAN", "program": "our DFT code", "energy_above_hull_meV_per_atom": 20, "magnetic_order": "ferromagnetic"}, "run_times": {"this_property": ["Our DFT code, r²SCAN single point with Bader charges, 2 runs (18 atoms, 5×5×5 k-mesh, spin-polarised): 94 s to 4.2 min each on 16 vCPUs (Intel Xeon)."]}}